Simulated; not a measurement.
{"formula": "C6N4S2Cl2", "space_group": "P2_1/c", "property": "orbital make-up of the electronic states", "method": {"name": "r²SCAN+rVV10, with Löwdin's projections of the states", "program": "our DFT code", "known_error": "In our tests on 61 crystals, our DFT code and VASP agreed within 0.05 eV on a centre and 1 point on a share nine times in ten, but another choice of orbitals often changes a share by 10 to 60% of itself, and typically moves a centre by 0.1 eV, or by 0.3 for an early metal's d and 0.7 for a metal's p."}, "notes": ["Our DFT code projects the states on free atoms' orbitals, made orthogonal by Löwdin's method, and our own script averages over energy, so counts and shares are approximate.", "A shell's centre is the mean energy of the middle 80% of its filled states, over all its element's atoms, and its marks are the means around their 10% and 90% points. Its count includes its share of the bonds, so a formally empty shell has one too.", "Energies are from the valence-band top, and states are counted down to −12 eV. A shell may have gaps between its marks, so its centre is a mean and needn't be a level. Weight in a distant band can pull a mark far out, and the centre too.", "The shares of the highest filled and the lowest empty state are means over any states that are degenerate with them. Those within 0.3 eV can differ, since a flatter band nearby can outweigh that state.", "The rest of the states lies in shells that aren't named, such as most elements' outer s, or in no orbital, as between the atoms."], "caution": "Some of these results are doubtful; see the notes after them.", "structure": {"cell": {"a": 3.734, "b": 7.428, "c": 15.547, "beta": 103.65}, "sites": [["C", "4e", 0.0341, 0.0968, 0.0786], ["C", "4e", 0.1683, 0.6678, 0.5065], ["C", "4e", 0.2034, 0.5722, 0.5855], ["N", "4e", 0.0335, 0.2118, 0.1458], ["N", "4e", 0.3125, 0.668, 0.9991], ["S", "4e", 0.1957, 0.6143, 0.8962], ["Cl", "4e", 0.4428, 0.6586, 0.6838]], "relaxed_in": "r²SCAN+rVV10", "starting_structure": "a measured one from the Crystallography Open Database"}, "values": {"filled_shells": {"C 2p": {"electrons_per_atom": 2.4, "centre_eV": -5.9, "lower_mark_eV": -10.0, "upper_mark_eV": -1.5}, "N 2p": {"electrons_per_atom": 3.5, "centre_eV": -4.14, "lower_mark_eV": -8.9, "upper_mark_eV": -1.8}, "S 3p": {"electrons_per_atom": 3.0, "centre_eV": -4.79, "lower_mark_eV": -8.9, "upper_mark_eV": -1.7}, "Cl 3p": {"electrons_per_atom": 5.0, "centre_eV": -3.53, "lower_mark_eV": -6.8, "upper_mark_eV": -1.8}}, "shares_within_0.3_eV_of_the_valence_band_top_percent": {"C 2p": 45, "N 2p": 29, "Cl 3p": 23, "S 3p": 1, "the rest": 2}, "shares_within_0.3_eV_of_the_conduction_band_bottom_percent": {"S 3p": 37, "N 2p": 35, "C 2p": 20, "Cl 3p": 4, "the rest": 4}, "shares_of_the_highest_filled_state_percent": {"C 2p": 44, "N 2p": 30, "Cl 3p": 23, "S 3p": 2, "the rest": 2}, "shares_of_the_lowest_empty_state_percent": {"N 2p": 39, "S 3p": 36, "C 2p": 18, "Cl 3p": 3, "the rest": 4}}, "ground_state": {"method": "r²SCAN+rVV10", "program": "our DFT code", "energy_above_hull_meV_per_atom": 260, "magnetic_order": "none"}, "notes_on_the_results": {"notes": ["What a shell has below the lowest energy that is counted, as in the 2s bands of N, O and F, is left out, so its count can be short. That limit may run through a band here, so the marks and centres of C 2p may depend on it.", "The remaining notes are on the crystal's structure and ground state.", "In our tests on crystals of molecules, so narrow a gap in r²SCAN+rVV10 was typically 25 to 40% narrower than HSE06's, which may itself be too narrow."]}, "run_times": {"this_property": ["Our DFT code, r²SCAN+rVV10 single point with density of states (28 atoms, 84 k-points, 480-point k-mesh for the density of states): 59 s on 16 vCPUs (AMD EPYC)."]}}